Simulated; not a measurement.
{"kind": "the pinning of a ferroelectric domain wall by a point defect", "material": "Hf₀.₅Zr₀.₅O₂ (ordered, in planes that alternate along c)", "phase": "the polar orthorhombic phase (Pca2₁), with its long axis a, its polar and spacer layers of oxygen stacked along b, and its polar axis c. Its non-polar parent is taken as the cubic fluorite", "condition": "on its own relaxed lattice", "wall": "180° wall on (010), with the tetragonal pattern kept and the polar layers in register", "domains": "B is A under the operation (−a,b,−c) about a cation's site of the cubic fluorite. The tetragonal pattern is the oxygen columns' alternating shift along a.", "route": "As the wall moves, each oxygen stays within its own tetrahedron of cations.", "defect": "Mg in place of Hf, with a charge of −2", "site": "at (0, 0, 0) of the non-polar parent's cell", "method": "Plane-wave PAW DFT at 0 K, with no applied field and no zero-point energy, in our DFT code, whose builds are named with the runs below. The main method is r²SCAN+rVV10, on whose forces the structures were relaxed. The periodic cell has 216 sites and two walls, and is 45 Å long. Its vectors are held at the clean cell's, midway through a step. The defect repeats every 7.3 Å along the wall, one to 53 Å², and every energy is for that area. A uniform background balances its charge, with no correction. Its images make a charged sheet, whose field can attract a wall that is more polarisable than a domain. One wall was put at 4 places, 5.0 Å apart. At each, the defect began on its own site, wherever the switching had carried that, and its diffusion wasn't searched. Deep in a domain the defect lies 13.9 Å or more from either wall. Each time DFT relaxed it, the learned potential PET-MAD then relaxed 11 shaken copies, and DFT tried the lowest other forms that it found, and those from the wall's other places, if any. PET-MAD also relaxed up to 8 starts each time with one nearby oxygen moved by about 1 Å. DFT tried up to three low forms from those, and any like forms from the other places, short of a hop, which lowered none of the structures. A wall's stated distance leaves out any slide or lean of under a fifth of a step. At its lowest place, the host's moves and any empty site count from a clean cell whose wall lies only about there, which can shift them by 0.1 Å or more. A climbing elastic band joins each place to the next. It began on the clean wall's path, and on another too where PET-MAD found a lower one from other orders of the moving rows. The values in r²SCAN, PBEsol, LDA and HSE06 are single points on the main method's structures, stretched to each one's own lattice, which tend to agree better than separate relaxations would. At this wall the LDA can favour the form halfway through a step, where it usually has no point. So its barriers, which count from a band's ends, can lie far under its highest climbs, as they did by 21 to 69% in three alloys that are rich in Zr. Our DFT code's energies are on a shifted 2×2×1 k-mesh, at a cutoff of 540 eV (510 in HSE06). Its search for lower electronic states was on for each of those points, which were closed shells, without spin.", "numerical_checks": "For 55 cases in AlN, GaN and ZnO, a cell of 1.5 or 2 times the area, with longer columns, changed 54 bindings by 0.012 eV on average (7% of their mean size, and 0.15 eV at most, though some under 0.04 eV rose by half or more), and one by 0.22 eV, or 46% (GaN's N vacancy with a charge of +3, which took another form in the wider cell). But the barrier through the defect, less the clean wall's, fell in 46 of the 47 that have one, on average by about 100% of its mean size, and in nine enough to change its sign. For three defects in PbTiO₃, at 2.25 times the area, those two changes were 27% and 87%. For six at HfO₂'s Pbca wall, at twice the area, they were 7% and 104%, and for a charged vacancy the second changed sign. At another of HfO₂'s (010) walls three bindings fell by 8 to 38%, most for a charged vacancy that had held the wall partway through a step. So barriers, and such bindings, hold only for the cell that is named. Other walls of fluorites, and the niobates, hadn't been compared so. In 16 cases VASP's bindings on the same structures differed by 4% on average. Three times as many shaken copies changed none of 15 defects in AlN, HfO₂ and PbTiO₃ by over 1 meV, but shakes can miss a lower form altogether. Only fluorites can have had such starts, and the method says if they did. ", "series": ["The 180° wall on (010), with the tetragonal pattern kept and the polar layers in register, moving so that each oxygen stays within its own tetrahedron of cations, in Hf₀.₅Zr₀.₅O₂ (ordered, in planes that alternate along c), on its own relaxed lattice, with a defect at (0, 0, 0) of the non-polar parent's cell, in a supercell of 216 sites, changing the defect", "The 180° wall on (010), with the tetragonal pattern kept and the polar layers in register, moving so that each oxygen stays within its own tetrahedron of cations, with Mg in place of a cation, with a charge of −2, at (0, 0, 0) of the non-polar parent's cell, in a supercell of 216 sites, changing the crystal"], "lab_check": "No measured wall energy, barrier or binding energy was found for HfO₂ or ZrO₂, so these values are unchecked. Of the first twelve 180° walls calculated in Hf₀.₅Zr₀.₅O₂, the main method's lowest is the one that is locally Pbca, which is the one that has been imaged (PMC8814215). That is a weak test, since earlier calculations agree. A preprint's line scans find more La at two of HfO₂'s walls than in the domains (arXiv:2603.15041), and our mark, set beforehand, was that La paired with a vacancy binds by over 0.05 eV at more than half of the walls. It does so at four of the six that were calculated, one of them by only 0.07 eV, and the other two give no binding, since the vacancy hops. That too is weak, as it tests only a sign, and our rule for telling a hop was settled after those runs.", "doubts": ["Some of these results are doubtful; see the notes after them."], "frame": "The wall lies in the xy plane, with the domain A above it and B below, and a step moves it upwards, so that B grows. From the non-polar parent, A's cations are shifted against its anions towards +x, and B's towards −x, and at a 90° wall both towards +z as well. A row is a line of atoms along x.", "meanings": "The binding energy is how far the lowest of the wall's places lies below the defect deep in the domain that it prefers. It's about zero or negative for a defect that repels the wall. The highest climb is the largest rise from any place to a later one as the wall passes, where steps beyond those calculated are taken to have the clean barrier.", "binding_energy_eV": {"r²SCAN+rVV10": 0.032, "r²SCAN": 0.026, "PBEsol": 0.045, "LDA": 0.139, "HSE06": 0.038}, "energy_deep_in_B_less_that_deep_in_A_eV": {"r²SCAN+rVV10": 0.0, "r²SCAN": -0.002, "PBEsol": 0.0, "LDA": 0.002, "HSE06": -0.003}, "clean_wall's_barrier_eV": {"r²SCAN+rVV10": 0.141, "r²SCAN": 0.158, "PBEsol": 0.127, "LDA": 0.08, "HSE06": 0.145}, "highest_climb_to_pass_the_defect_upwards_and_downwards_eV": {"r²SCAN+rVV10": [0.367, 0.369], "r²SCAN": [0.334, 0.335], "PBEsol": [0.375, 0.37], "LDA": [0.481, 0.405], "HSE06": [0.322, 0.329]}, "agreement": "The methods agree on the sign of the defect's binding energy to the wall, and span 81% of the largest value. The methods agree on the sign of the highest climb to pass the defect, in the harder direction, less the clean wall's barrier, and span 56% of the largest value.", "as_the_wall_passes": {"states": ["defect deep in A", "wall 8.9 Å below the defect", "top of band 1", "wall 1.8 Å below the defect", "top of band 2", "wall 1.3 Å above the defect", "top of band 3", "wall 6.2 Å above the defect", "defect deep in B"], "energies_eV": {"r²SCAN+rVV10": [0.0, -0.03, 0.16, -0.018, 0.318, 0.266, 0.337, -0.032, 0.0], "r²SCAN": [0.0, -0.027, 0.166, 0.005, 0.291, 0.242, 0.307, -0.028, -0.002], "PBEsol": [0.0, -0.032, 0.143, -0.045, 0.302, 0.258, 0.33, -0.04, 0.0], "LDA": [0.0, -0.045, 0.071, -0.139, 0.304, 0.28, 0.342, -0.063, 0.002], "HSE06": [0.0, -0.033, 0.136, -0.027, 0.269, 0.226, 0.289, -0.04, -0.003]}}, "in_r²SCAN+rVV10": {"clean_wall_energy_mJ_per_m2": 368, "single_domain": {"lattice_Å": {"a": 5.251, "b": 5.039, "c": 5.063}, "change_of_polarisation_as_the_wall_passes_by_Berry_phases_µC_per_cm2": 107.8}, "deep_in_A": {"Mg in place of Hf": {"distances_to_the_nearest_counter_ions_Å": [2.05, 2.12, 2.13, 2.14, 2.23, 2.34, 2.44, 3.28], "Bader_charge": 1.78}, "furthest_move_of_a_host_atom": "O, by 0.16 Å"}, "deep_in_B": {"Mg in place of Hf": {"distances_to_the_nearest_counter_ions_Å": [2.05, 2.12, 2.13, 2.14, 2.23, 2.34, 2.44, 3.28], "Bader_charge": 1.78}, "furthest_move_of_a_host_atom": "O, by 0.16 Å"}, "at_the_lowest_of_the_wall's_places": {"Mg in place of Hf": {"distances_to_the_nearest_counter_ions_Å": [2.05, 2.11, 2.14, 2.15, 2.22, 2.27, 2.54, 3.26], "Bader_charge": 1.78}, "furthest_move_of_a_host_atom": "O, by 0.18 Å"}}, "from_the_last_filled_level_to_the_first_empty_one_on_the_k-mesh_deep_in_A_deep_in_B_and_at_the_lowest_place_eV": {"about": "The charged sheet bends the bands across this cell, which can narrow these by 1 eV or more, and in a squat cell its images can widen them. So they're neither the crystal's gap nor a lone defect's level.", "r²SCAN+rVV10": [3.72, 3.71, 3.75], "HSE06": [4.7, 4.69, 4.74], "with_the_walls_and_no_defect": {"r²SCAN+rVV10": 4.5, "HSE06": 5.62}}, "structure_in_r²SCAN+rVV10": {"about": "The atoms within 3.9 Å of the defect at the lowest of the wall's places, in Å from it.", "atoms": ["Mg 0.000 0.000 0.000", "O -0.798 0.944 -1.638", "O 1.836 -0.471 -0.918", "O -0.831 -1.715 -0.976", "O 1.140 1.468 1.082", "O -1.358 -1.000 1.447", "O 1.215 -1.240 1.467", "O -1.434 1.726 1.194", "O 1.765 2.175 -1.677", "Zr 2.442 -2.230 0.070", "Zr 2.370 0.382 2.354", "Zr -2.604 -2.216 0.061", "Hf -0.117 -2.524 2.361", "O -3.357 -0.455 -0.915", "Zr -2.599 0.365 2.364", "Zr 2.445 0.367 -2.582", "Hf -0.102 2.703 2.366", "Zr -2.556 0.387 -2.554", "Hf -0.092 -2.571 -2.588", "Hf -0.076 2.631 -2.575", "O -0.747 3.540 -0.909", "O 1.723 -3.085 -1.647"]}, "notes_on_the_results": {"doubts": ["At 1 of its places the flat wall was no minimum, and all or part of it moved with no barrier."]}, "run_times": ["r²SCAN+rVV10 relaxation of the unit cell in our DFT code, with starts or steps proposed by the learned potential PET-MAD, and its Berry phases (12 atoms): 55 s on 8 vCPUs (AMD EPYC).", "r²SCAN+rVV10 relaxations and elastic bands of a clean wall in our DFT code, with starts or steps proposed by the learned potential PET-MAD (108 atoms): 3,581 s on 8 vCPUs (AMD EPYC).", "r²SCAN+rVV10 single points in our DFT code, with a search for lower electronic states (108 atoms): 784 s on 8 vCPUs (AMD EPYC).", "r²SCAN+rVV10 relaxations and elastic bands of the clean wall in the defect's cell, in our DFT code, with starts or steps proposed by the learned potential PET-MAD (216 atoms): 1,965 s on 32 vCPUs (AMD EPYC).", "r²SCAN+rVV10 relaxations of the defect with the wall at one place, in our DFT code, with starts or steps proposed by the learned potential PET-MAD, 6 runs (216 atoms): 435 to 1,087 s each on 16 vCPUs (AMD EPYC, Intel Xeon).", "r²SCAN+rVV10 relaxations in our DFT code, where the defect's forms at the wall's places differed, from each other's (216 atoms): 1,795 s on 16 vCPUs (AMD EPYC).", "a search by the learned potential PET-MAD for forms of the defect with one anion moved far, and r²SCAN+rVV10 relaxations in our DFT code of any low ones, 6 runs: 95 to 168 s each on 16 vCPUs (AMD EPYC, Intel Xeon).", "r²SCAN+rVV10 elastic bands of one step of the wall, in our DFT code, with starts or steps proposed by the learned potential PET-MAD, 3 runs (216 atoms): 2,513 to 4,806 s each on 16 vCPUs (Intel Xeon).", "r²SCAN+rVV10 single points in our DFT code, with a search for lower electronic states, 2 runs (216 atoms): 1,004 to 2,241 s each on 16 vCPUs (AMD EPYC).", "r²SCAN relaxation of the unit cell in our DFT code, with starts or steps proposed by the learned potential PET-MAD, and its Berry phases (12 atoms): 61 s on 8 vCPUs (AMD EPYC).", "r²SCAN single points in our DFT code, with a search for lower electronic states, 2 runs (216 atoms): 987 to 3,433 s each on 16 vCPUs (AMD EPYC, Intel Xeon).", "PBEsol relaxation of the unit cell in our DFT code, with starts or steps proposed by the learned potential PET-MAD, and its Berry phases (12 atoms): 62 s on 8 vCPUs (AMD EPYC).", "PBEsol single points in our DFT code, with a search for lower electronic states, 2 runs (216 atoms): 329 to 537 s each on 16 vCPUs (AMD EPYC, Intel Xeon).", "LDA relaxation of the unit cell in our DFT code, with starts or steps proposed by the learned potential PET-MAD, and its Berry phases (12 atoms): 55 s on 8 vCPUs (AMD EPYC).", "LDA single points in our DFT code, with a search for lower electronic states, 2 runs (216 atoms): 239 to 536 s each on 16 vCPUs (AMD EPYC).", "HSE06 relaxation of the unit cell in our DFT code, with starts or steps proposed by the learned potential PET-MAD (12 atoms): 60 s on 8 vCPUs (AMD EPYC).", "HSE06 single points in our DFT code, with a search for lower electronic states (216 atoms): 147 s on one H200.", "HSE06 single points in our DFT code, with a search for lower electronic states (216 atoms): 13,429 s on 32 vCPUs (Intel Xeon)."]}